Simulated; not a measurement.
{"material": "amorphous SiO₂/largely crystalline HfO₂ with an oxide layer of Li, at 10.9×10¹⁴ cations/cm²", "family": "thinner and thicker dipole layers between amorphous silica and largely crystalline hafnia", "design": {"dopant": "Li", "codopant": null, "share": 50, "cations": 12}, "added_cations_1e14_per_cm2": {"Li": 10.88}, "method": "Learned potentials made this structure. NEP89 quenched the two films, and PET-MAD relaxed them, and then, with every mass set to 25 u, melted the middle of the stack at 5000 K, held it at 3200 K for 4.5 ps, cooled it to 1400 K in 9 ps and then to 100 K, and relaxed it. r²SCAN at 500 eV (PAW, Γ point, dipole correction) then relaxed it for up to 12 steps, towards 0.12 eV/Å. Atoms tagged 0 stayed where the potentials put them, and those tagged 2 moved as one body. The undoped stacks' and crystalline oxides' values were calculated beforehand in the DFT code, with the same PAW files. A threshold shift is the vacuum step of a blank, which is the same stack with a layer of HfO₂, less this stack's. The blank's layer has as many cations as this one. What HSE06 adds to the blank is taken from a blank with eight. No cell was tested for whether bonds still join the silica to the hafnia.", "check_against_measurements": "At this dose the method failed its check. With La, Al and Y, mean shifts from the blank were 0.37 V off, where predicting no shift gives 0.29, though the three came out in the measured order. From the stack with no layer, which wasn't the check's zero, they were 0.20 V off. The measured values were interpolated or scaled from other doses, and the other elements and quantities are unchecked at this one. No measured shift was compared for Li.", "limits": "There is no silicon channel, gate metal or fixed charge, and the layer was put at the interface by hand. The potentials have no explicit long-range electrostatics. PET-MAD's energies favour large dipoles more than r²SCAN's do, so it probably exaggerates differences between layers. The slab's free faces can set its gap. The melt's height is fixed by an assumed volume for each oxide, which the added thickness mostly repeats.", "note": "This is one small glass. Its step scatters from glass to glass by 0.6 to 1.2 V, depending on the layer, so only the mean of many is a prediction. A state's shares are as the DFT code divides it among the atoms, and another division would give other shares.", "zero_of_the_shifts": "The blank only adds HfO₂ to HfO₂, which should shift nothing, yet its vacuum step lies 0.41 ± 0.05 V from that of the stack with no layer, for an unknown cause. So the zero of these shifts is unsure by about that much, and those from the blank were mostly more negative than the measured ones.", "threshold_shift_of_all_cells_V": {"mean": -1.073, "standard_error": 0.085, "cells": 125, "mean_from_the_stack_with_no_layer": -0.671}, "r2SCAN": {"vacuum_step_hafnia_less_silica_eV": -1.062, "slab_gap_eV": 4.588, "highest_filled_state_shares": {"Si": 0.04, "O": 0.93, "Hf": 0.0, "Li": 0.03}, "lowest_empty_state_shares": {"Si": 0.0, "O": 0.41, "Hf": 0.59, "Li": 0.0}, "threshold_shift_V": 0.016, "largest_force_left_eV_per_angstrom": 0.11, "dopants": {"Li": {"effective_coordination_number": 2.86, "oxygen_bond_angstrom": 1.944, "share_of_its_oxygens_on_Si": 0.75, "share_of_its_oxygens_on_Hf": 0.54}}, "Si_O_Si_bridges": 40, "oxygens_on_one_Si": 16, "O_O_bonds": 0}, "structure_from_the_learned_potentials": {"cell_angstrom": [10.5, 10.5, 28.0], "elements": "Si O O Si Si Si Si O O Si Si O Si O O O O O O Si O O Si O O O O Si O Si O Si O O O O O O Si O O O Si O Si O Si Si O Si O Si Si O O Si O O O O O O O Si O Si O O O O O O O O O Hf Hf Hf O O O Hf O Hf O Hf O Hf Hf Hf O O O Hf O O Hf Hf O O Hf Hf O O O Hf O O Hf O O Hf O O O O O Hf Hf O O Hf O O Hf O O Hf Hf O O O O O O O O O O O Hf O O O Li O O Li Li O Li Li Li Li Li O Li O O Li Li Li", "tags": "000110000011010101110110011001011111011101001111100011011110010010101010121212222212222122112112112121211122111211212122112212222111211211211122111111111111111111", "positions_angstrom": [[0.76, 0.581, 6.002], [4.452, 4.374, 8.168], [8.65, 3.185, 6.891], [4.475, 3.178, 11.895], [10.012, 4.938, 10.554], [4.683, 7.5, 6.701], [5.706, 1.906, 6.094], [0.191, 9.733, 6.708], [2.17, 0.05, 5.349], [8.631, 1.666, 6.302], [6.158, 6.983, 10.707], [4.524, 6.923, 10.48], [9.533, 9.768, 7.851], [3.586, 6.793, 14.264], [4.379, 6.017, 6.088], [0.63, 4.167, 11.381], [1.183, 1.844, 6.927], [4.291, 10.081, 11.585], [8.675, 6.394, 13.568], [8.032, 9.773, 15.365], [5.341, 3.475, 5.83], [5.746, 10.196, 9.434], [5.941, 3.798, 14.327], [3.704, 10.429, 7.604], [3.813, 7.754, 8.057], [6.905, 0.354, 11.837], [10.352, 6.545, 10.355], [9.352, 4.511, 7.495], [2.787, 3.875, 6.191], [2.276, 6.735, 15.155], [4.206, 8.718, 5.711], [7.854, 5.378, 12.664], [10.307, 9.978, 9.244], [8.631, 4.748, 11.403], [7.483, 0.002, 16.814], [8.175, 0.477, 14.332], [7.197, 1.58, 5.551], [6.421, 8.456, 11.277], [3.228, 4.332, 9.276], [6.487, 5.995, 11.946], [8.646, 0.603, 7.544], [3.706, 4.125, 10.796], [1.56, 3.396, 7.138], [2.054, 3.38, 8.684], [3.265, 7.192, 9.46], [1.707, 0.388, 10.955], [0.846, 7.546, 11.166], [3.257, 0.768, 11.139], [2.133, 8.057, 10.233], [7.62, 7.162, 7.85], [9.89, 1.242, 5.309], [4.726, 0.668, 8.634], [5.876, 9.954, 11.059], [3.348, 1.978, 12.21], [8.622, 8.436, 7.847], [0.156, 10.356, 10.777], [7.029, 6.777, 9.343], [3.786, 1.381, 9.726], [5.756, 5.049, 15.339], [9.582, 4.357, 9.091], [0.354, 4.46, 6.859], [0.04, 8.926, 11.574], [4.675, 0.869, 5.374], [4.265, 4.461, 6.543], [9.756, 1.002, 11.402], [3.661, 10.243, 5.979], [2.533, 5.79, 9.208], [8.454, 5.859, 7.266], [4.584, 3.9, 13.392], [5.608, 1.663, 7.711], [9.33, 8.799, 15.555], [6.298, 7.531, 6.963], [7.377, 3.421, 16.984], [6.57, 1.654, 22.689], [5.003, 6.996, 17.086], [5.132, 1.652, 21.163], [6.08, 1.76, 17.239], [10.387, 5.148, 21.159], [6.244, 10.401, 20.876], [9.014, 5.147, 22.627], [3.718, 6.908, 20.684], [10.382, 1.652, 21.16], [10.136, 3.359, 17.01], [5.129, 8.654, 21.169], [3.716, 10.406, 20.681], [7.717, 10.401, 22.261], [8.976, 3.392, 20.676], [3.508, 6.876, 18.52], [7.72, 6.9, 22.262], [7.72, 3.397, 22.259], [1.143, 5.551, 14.97], [1.66, 8.256, 15.332], [3.758, 8.658, 22.641], [0.919, 5.064, 17.225], [7.632, 5.148, 18.864], [8.97, 6.902, 20.677], [3.467, 10.35, 18.494], [8.728, 10.463, 18.602], [1.318, 8.653, 22.688], [10.124, 5.101, 18.962], [2.467, 6.902, 22.266], [8.737, 3.423, 18.554], [6.253, 3.401, 20.868], [10.108, 1.71, 19.065], [10.089, 0.182, 17.094], [3.452, 3.404, 18.613], [1.003, 3.4, 20.868], [6.575, 5.148, 22.689], [0.927, 1.723, 17.466], [4.864, 10.353, 16.979], [2.289, 5.129, 18.811], [2.469, 3.4, 22.262], [4.862, 1.61, 18.942], [2.172, 3.333, 16.905], [0.996, 6.902, 20.875], [4.802, 8.681, 19.013], [0.994, 10.403, 20.875], [8.849, 6.887, 18.543], [2.465, 10.403, 22.265], [9.01, 8.652, 22.632], [7.505, 6.798, 16.991], [6.169, 8.638, 17.307], [3.76, 1.653, 22.638], [3.725, 3.399, 20.68], [6.206, 5.164, 17.379], [6.245, 6.903, 20.878], [1.323, 5.15, 22.688], [10.381, 8.653, 21.161], [5.136, 5.15, 21.164], [10.394, 6.882, 17.164], [6.737, 8.727, 15.257], [10.102, 8.745, 18.926], [8.966, 10.403, 20.674], [4.864, 5.173, 18.996], [7.542, 1.647, 18.726], [6.57, 8.651, 22.691], [2.321, 8.545, 18.272], [7.37, 4.051, 13.563], [1.318, 1.656, 22.69], [7.597, 8.701, 18.713], [0.588, 8.876, 16.981], [2.083, 0.101, 16.82], [3.764, 5.151, 22.633], [9.01, 1.647, 22.634], [0.614, 2.366, 11.446], [4.807, 3.417, 17.129], [2.646, 6.234, 16.705], [0.935, 5.105, 13.031], [8.221, 7.153, 15.238], [1.358, 6.88, 12.518], [7.494, 2.022, 11.062], [3.286, 6.724, 12.469], [8.594, 0.082, 12.543], [6.443, 1.015, 13.517], [3.59, 4.168, 15.676], [2.336, 1.632, 18.886], [10.345, 7.374, 13.834], [6.072, 2.296, 14.989], [5.888, 2.722, 11.441], [8.115, 2.363, 14.948], [3.071, 9.664, 15.498], [5.276, 6.847, 14.922]]}, "structure_after_r2SCAN": {"cell_angstrom": [10.5, 10.5, 28.0], "elements": "Si O O Si Si Si Si O O Si Si O Si O O O O O O Si O O Si O O O O Si O Si O Si O O O O O O Si O O O Si O Si O Si Si O Si O Si Si O O Si O O O O O O O Si O Si O O O O O O O O O Hf Hf Hf O O O Hf O Hf O Hf O Hf Hf Hf O O O Hf O O Hf Hf O O Hf Hf O O O Hf O O Hf O O Hf O O O O O Hf Hf O O Hf O O Hf O O Hf Hf O O O O O O O O O O O Hf O O O Li O O Li Li O Li Li Li Li Li O Li O O Li Li Li", "tags": "000110000011010101110110011001011111011101001111100011011110010010101010121212222212222122112112112121211122111211212122112212222111211211211122111111111111111111", "positions_angstrom": [[0.76, 0.581, 6.002], [4.452, 4.374, 8.168], [8.65, 3.185, 6.891], [4.378, 3.263, 11.982], [10.018, 4.998, 10.532], [4.683, 7.5, 6.701], [5.706, 1.906, 6.094], [0.191, 9.733, 6.708], [2.17, 0.05, 5.349], [8.631, 1.666, 6.302], [6.119, 7.047, 10.684], [4.478, 7.016, 10.486], [9.533, 9.768, 7.851], [3.528, 7.159, 14.119], [4.379, 6.017, 6.088], [0.69, 4.27, 11.323], [1.183, 1.844, 6.927], [4.381, 10.211, 11.647], [8.572, 6.603, 13.486], [7.925, 10.216, 15.198], [5.341, 3.475, 5.83], [5.696, 10.126, 9.397], [5.835, 4.089, 14.272], [3.704, 10.429, 7.604], [3.813, 7.754, 8.057], [7.031, 0.45, 11.602], [10.298, 6.608, 10.28], [9.352, 4.511, 7.495], [2.787, 3.875, 6.191], [2.214, 7.156, 15.005], [4.206, 8.718, 5.711], [7.826, 5.507, 12.623], [10.318, 10.031, 9.218], [8.67, 4.812, 11.435], [7.386, 0.453, 16.634], [8.102, 0.899, 14.143], [7.197, 1.58, 5.551], [6.405, 8.491, 11.317], [3.226, 4.341, 9.263], [6.445, 6.0, 11.858], [8.646, 0.603, 7.544], [3.774, 4.142, 10.754], [1.56, 3.396, 7.138], [2.054, 3.38, 8.684], [3.23, 7.213, 9.437], [1.8, 0.329, 10.893], [0.794, 7.624, 11.072], [3.297, 0.826, 11.147], [2.08, 8.11, 10.128], [7.62, 7.162, 7.85], [9.89, 1.242, 5.309], [4.726, 0.668, 8.634], [5.927, 9.998, 11.023], [3.227, 2.07, 12.2], [8.622, 8.436, 7.847], [0.21, 10.421, 10.736], [7.001, 6.82, 9.335], [3.863, 1.444, 9.747], [5.683, 5.43, 15.16], [9.582, 4.357, 9.091], [0.354, 4.46, 6.859], [0.007, 8.995, 11.511], [4.675, 0.869, 5.374], [4.265, 4.461, 6.543], [9.9, 1.129, 11.359], [3.661, 10.243, 5.979], [2.526, 5.794, 9.205], [8.454, 5.859, 7.266], [4.414, 4.129, 13.392], [5.608, 1.663, 7.711], [9.213, 9.237, 15.435], [6.298, 7.531, 6.963], [7.281, 3.867, 16.819], [6.458, 2.116, 22.499], [4.915, 7.44, 16.89], [5.02, 2.115, 20.973], [5.976, 2.186, 17.084], [10.276, 5.61, 20.969], [6.132, 10.864, 20.686], [8.903, 5.609, 22.437], [3.606, 7.37, 20.494], [10.27, 2.115, 20.97], [10.044, 3.818, 16.832], [5.018, 9.116, 20.979], [3.604, 10.868, 20.49], [7.606, 10.864, 22.071], [8.865, 3.855, 20.486], [3.414, 7.328, 18.333], [7.608, 7.363, 22.071], [7.609, 3.86, 22.069], [1.048, 5.99, 14.823], [1.619, 8.681, 15.167], [3.647, 9.12, 22.451], [0.82, 5.51, 17.065], [7.534, 5.604, 18.689], [8.858, 7.365, 20.486], [3.36, 10.797, 18.309], [8.64, 10.919, 18.407], [1.206, 9.115, 22.498], [10.02, 5.561, 18.779], [2.356, 7.365, 22.075], [8.639, 3.871, 18.366], [6.141, 3.863, 20.678], [10.013, 2.167, 18.874], [9.997, 0.65, 16.898], [3.347, 3.86, 18.427], [0.892, 3.863, 20.678], [6.464, 5.611, 22.499], [0.837, 2.176, 17.277], [4.765, 10.792, 16.811], [2.18, 5.581, 18.652], [2.357, 3.863, 22.072], [4.745, 2.062, 18.772], [2.082, 3.788, 16.718], [0.885, 7.365, 20.685], [4.704, 9.129, 18.828], [0.883, 10.866, 20.684], [8.754, 7.345, 18.345], [2.353, 10.866, 22.075], [8.899, 9.115, 22.441], [7.411, 7.242, 16.805], [6.072, 9.081, 17.129], [3.648, 2.115, 22.447], [3.614, 3.861, 20.49], [6.12, 5.605, 17.213], [6.133, 7.366, 20.687], [1.212, 5.612, 22.498], [10.27, 9.116, 20.971], [5.024, 5.612, 20.974], [10.316, 7.332, 16.986], [6.639, 9.169, 15.067], [10.008, 9.209, 18.725], [8.855, 10.866, 20.484], [4.763, 5.632, 18.813], [7.449, 2.092, 18.557], [6.459, 9.114, 22.501], [2.228, 8.99, 18.086], [7.311, 4.228, 13.551], [1.206, 2.118, 22.5], [7.502, 9.156, 18.526], [0.486, 9.331, 16.774], [1.991, 0.551, 16.636], [3.652, 5.614, 22.443], [8.898, 2.11, 22.444], [0.707, 2.47, 11.376], [4.713, 3.869, 16.963], [2.576, 6.645, 16.541], [1.171, 5.208, 12.914], [8.071, 7.614, 15.025], [1.368, 6.971, 12.396], [7.392, 2.187, 10.947], [3.284, 7.176, 12.343], [8.651, 0.311, 12.459], [6.425, 1.449, 13.17], [3.491, 4.597, 15.509], [2.228, 2.084, 18.703], [10.324, 7.23, 13.766], [5.948, 2.599, 14.935], [5.818, 2.691, 11.771], [8.033, 2.74, 14.797], [2.987, 10.132, 15.336], [5.19, 7.232, 14.814]]}, "run_times": ["melt and quench of 2 cells with the learned potential PET-MAD, 64 runs (162 atoms): 2,382 to 5,534 s each on 4 vCPUs (AMD EPYC, Intel Xeon).", "r²SCAN relaxation, 125 runs (162 atoms): 84 to 815 s each on 16 vCPUs (AMD EPYC, Intel Xeon).", "HSE06 single point, 4 runs (162 atoms): 413 to 590 s each on 16 vCPUs (AMD EPYC)."]}